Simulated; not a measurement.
{"formula": "Tl6SI4", "space_group": "P4/mnc", "property": "an insulator's quasiparticle gap, with spin–orbit coupling", "method": {"name": "G₀W₀ with spin–orbit coupling, starting from the crystal as relaxed in r²SCAN+rVV10", "program": "dft", "run_in": "G₀W₀ with spin–orbit coupling", "as_run": ["G₀W₀ from r²SCAN, by the DFT code, on the structure that r²SCAN+rVV10 relaxed in the DFT code, with the screening's full dependence on frequency and without phonons. Each band edge is then moved as spin–orbit coupling moves it in r²SCAN."], "by_quantity": ["band gap, least direct gap: G₀W₀ from r²SCAN, plus r²SCAN's shift by spin–orbit coupling"], "in_general": "One step of many-body perturbation theory corrects the band edges, usually r²SCAN's. With elements beyond Ni, each then moves as spin–orbit coupling moves it in r²SCAN. Excitons and phonons are left out. On 23 heavy-atom crystals it missed measured gaps by 0.2 eV on average and 0.9 at worst, mostly too wide. Beyond those, CsF's was 0.8 too narrow. Copper's filled d levels make gaps about 1 eV too narrow, probably partly because our basis is incomplete. The DFT code calculates the quasiparticle levels, and r²SCAN's with and without the coupling. Our own scripts extrapolate the first in plane waves and k-points, interpolate them onto the crystal's denser bands, and add the coupling's effect.", "caveats": ["No parameter was fitted to measurement, but r²SCAN is G₀W₀'s usual start here because it came nearest to measured gaps in tests, which may have included this crystal."]}, "notes": ["G₀W₀ from r²SCAN, by the DFT code, on the structure that r²SCAN+rVV10 relaxed in the DFT code, with the screening's full dependence on frequency and without phonons. Each band edge is then moved as spin–orbit coupling moves it in r²SCAN."], "structure": {"cell": {"a": 9.123, "c": 9.635}, "sites": [["Tl", "4e", 0, 0, 0.2999], ["Tl", "8h", 0.1086, 0.3106, 0], ["S", "2a", 0, 0, 0], ["I", "8g", 0.1623, 0.6623, 0.25]], "relaxed_in": "r²SCAN+rVV10", "starting_structure": "a measured one from the Crystallography Open Database"}, "values": {"band_gap_by_G₀W₀_plus_r²SCAN's_shift_by_spin–orbit_coupling_in_eV": 2.36, "least_direct_gap_by_G₀W₀_plus_r²SCAN's_shift_by_spin–orbit_coupling_in_eV": 2.36, "excess_of_the_least_direct_gap_over_the_band_gap_by_G₀W₀_plus_r²SCAN's_shift_by_spin–orbit_coupling_in_eV": 0}, "notes_on_the_results": {"notes": ["Band gap in G₀W₀, with spin–orbit coupling: 2.36 eV, direct, at Γ. Without the coupling the band gap is 2.61 eV. The steps and the error that follow are of that gap.", "In r²SCAN without rVV10, G₀W₀'s two edge states lie 1.80 eV apart. With bare exact exchange in place of r²SCAN's exchange and correlation they would lie 6.5 eV apart, so screening takes back 3.9 eV. The quasiparticles' weights Z are 0.78 at the top and 0.81 at the bottom.", "Convergence: 8 k-points, with the screening and the empty bands cut off at 100 eV, give an unconverged 2.34 eV. Extrapolating the mesh, from 4 and 8 points, changes that by +0.02 eV. Extrapolating the basis, by runs with harder PAW files and cutoffs of up to 260 eV on a coarser mesh, and by a remainder that is fitted to higher cutoffs in small cells, changes it by +0.25 eV. The numerical error is about ±0.06 eV, mostly from the basis."], "on_the_method": {"caveats": ["The numerical error is about ±0.06 eV, mostly from the basis."], "uncertainty_of_the_calculation": {"band gap": "0.06 eV"}}}, "run_times": {"this_calculation": ["G₀W₀@r²SCAN quasiparticle energies with their ground state, 3 runs (22 atoms): from 51 s (8 k-points, 1,973 bands, 100 eV screening cutoff) to 75 s (1 k-point, 4,059 bands, 165 eV screening cutoff) on 16 vCPUs, summing to 3.1 min.", "G₀W₀@r²SCAN quasiparticle energies with their ground state, 2 runs (22 atoms, 1 k-point): 27 s (1,973 bands, 100 eV screening cutoff) and 49 s (2,159 bands, 105 eV screening cutoff) on 4 vCPUs (AMD EPYC).", "G₀W₀@r²SCAN quasiparticle energies with their ground state (22 atoms, 1 k-point, 7,833 bands, 260 eV screening cutoff): 3.9 min on 60 vCPUs (AMD EPYC).", "r²SCAN+rVV10 single point with band energies (22 atoms, 3×3×3 k-mesh, bands at 1 k-point): 10 s on 4 vCPUs (AMD EPYC).", "r²SCAN single point, 2 runs (22 atoms): 11 s (3×3×3 k-mesh) and 16 s (54 k-points) on 4 vCPUs (AMD EPYC).", "r²SCAN single point with band energies (22 atoms, 3×3×3 k-mesh, bands at 52 k-points): 24 s on 16 vCPUs (Intel Xeon).", "r²SCAN single point with band energies (22 atoms, 3×3×3 k-mesh, bands at 5 k-points): 11 s on 4 vCPUs (AMD EPYC).", "r²SCAN+SOC single point with band energies (22 atoms, 3×3×3 k-mesh, with a search for the band edges over many further k-points): 33 s on 16 vCPUs (Intel Xeon).", "Together these used 5.1 vCPU-hours."]}}